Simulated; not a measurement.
{"formula": "Pt3CuB", "space_group": "C2/m", "property": "Bader charges", "method": {"name": "r²SCAN, with Bader's analysis of the density", "program": "our DFT code", "known_error": "In our tests on over 100 crystals, our DFT code's and VASP's mean charges of an element differed by 0.01 e in the median, and by about 0.3 e at most, in perchlorates, where our DFT code's match a calculation with all the electrons."}, "notes": ["A Bader charge is not an oxidation state: in a salt it's usually smaller, and in an alloy it also counts how the atoms share the space.", "Our own script averages the atoms' charges, and gives any maximum of the density on a bond between two like atoms of a non-metal or metalloid to those atoms.", "Electrons between the atoms, as in an electride, count as an atom's unless the density has a maximum there.", "The values leave out spin–orbit coupling."], "values": {"mean_charges_e": {"Pt": -0.31, "Cu": 0.4, "B": 0.53}, "mean_basin_volumes_Å3": {"Pt": 17.0, "Cu": 12.5, "B": 5.7}}, "structure": {"cell": {"a": 9.496, "b": 5.526, "c": 5.516, "beta": 106.94}, "sites": [["Pt", "4i", 0.0435, 0, 0.2691], ["Pt", "8j", 0.2065, 0.2486, 0.7269], ["Cu", "4i", 0.4508, 0, 0.6943], ["B", "4i", 0.169, 0, 0.0009]], "relaxed_in": "r²SCAN", "starting_structure": "a calculated one from the Open Quantum Materials Database"}, "ground_state": {"method": "r²SCAN", "program": "our DFT code", "energy_above_hull_meV_per_atom": 2, "magnetic_order": "none"}, "run_times": {"this_property": ["Our DFT code, r²SCAN single point with Bader charges (10 atoms, 648 k-points): 18 s on 16 vCPUs (AMD EPYC)."]}}